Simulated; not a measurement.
{"formula": "Tl3RuBr6", "space_group": "P2_1/c", "property": "Bader charges", "method": {"name": "r²SCAN+rVV10, with Bader's analysis of the density", "program": "our DFT code", "known_error": "In our tests on over 100 crystals, our DFT code's and VASP's mean charges of an element differed by 0.01 e in the median, and by about 0.3 e at most, in perchlorates, where our DFT code's match a calculation with all the electrons."}, "notes": ["A Bader charge is not an oxidation state: in a salt it's usually smaller, and in an alloy it also counts how the atoms share the space.", "Our own script averages the atoms' charges, and gives any maximum of the density on a bond between two like atoms of a non-metal or metalloid to those atoms.", "The values leave out spin–orbit coupling.", "The remaining notes are on the crystal's structure and ground state.", "Without a U, the gap in r²SCAN+rVV10 of a compound with moments on an open d shell can be several times too narrow.", "The magnetic orders were compared without spin–orbit coupling, which is strong on Ru, and can change which is lowest.", "r²SCAN+rVV10 can choose the wrong magnetic order, or give one to a crystal that really has none."], "caution": "The crystal's structure or ground state is in some doubt; see the notes after the results.", "values": {"mean_charges_e": {"Tl": 0.69, "Ru": 0.94, "Br": -0.5}, "mean_basin_volumes_Å3": {"Tl": 30.7, "Ru": 14.8, "Br": 33.9}}, "structure": {"cell": {"a": 6.986, "b": 8.283, "c": 12.472, "beta": 120.7}, "sites": [["Tl", "2a", 0, 0, 0], ["Tl", "4e", 0.2028, 0.0952, 0.7568], ["Ru", "2d", 0.5, 0, 0.5], ["Br", "4e", 0.1544, 0.1453, 0.461], ["Br", "4e", 0.2989, 0.7326, 0.4383], ["Br", "4e", 0.401, 0.0444, 0.2777]], "relaxed_in": "r²SCAN+rVV10", "starting_structure": "a calculated one from the Alexandria database"}, "ground_state": {"method": "r²SCAN+rVV10", "program": "our DFT code", "energy_above_hull_meV_per_atom": 42, "magnetic_order": "ferromagnetic", "kind_of_order_is_decided_in_this_method": false}, "notes_on_the_results": {"notes": ["The remaining notes are on the crystal's structure and ground state.", "The magnetic order is undecided, since the lowest states are too close to rank with confidence.", "The gap depends on the order: in r²SCAN+rVV10 and on the same k-points, another state, with opposed spins and no net moment, has a gap that is 0.06 eV wider."]}, "run_times": {"this_property": ["Our DFT code, r²SCAN+rVV10 single point with Bader charges (20 atoms, 72 k-points, spin-polarised): 59 s on 16 vCPUs (AMD EPYC)."]}}